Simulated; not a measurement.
{"formula": "CeMg2Ni9", "space_group": "R-3m", "property": "surface energy and work function", "of": {"face": "(1 0 -1 1)", "termination": "half a plane of Ce, with Ni at 0.34 Å beneath it as cut"}, "method": {"name": "r²SCAN on a slab", "program": "dft", "known_error": "In our r²SCAN tests on four faces of Fe and Ni, work functions were 0.25 to 1.0 eV too low, and Fe's mean surface energy matched measurement; other magnets' are untested."}, "notes": ["The slab was started in the crystal's magnetic order, and no other was tried at the face.", "Its f electrons can settle in other orbitals than the crystal's, which isn't checked directly. In our tests that moved a metal's surface energy by about 0.1 J/m², and made an oxide's far too high.", "The surface stress is rough: in our test on one face of a metal, it went from 0.8 to 1.9 N/m with the mesh and the thickness.", "The moments are sizes, for each element's outermost atoms, however deep those lie. Each is within a sphere whose radius is about 0.4 of its atom's shortest bond, so a change in that bond at the face changes the value by that alone.", "The cut leaves half of one plane on each side, and a face that ends in a whole plane can have very different values.", "The cut breaks 23.5 Ce–Ni (2.78 to 3.12 Å), 20.9 Mg–Ni (2.79 to 2.83 Å), 18.3 Ni–Ni (2.38 to 2.78 Å), 5.2 Mg–Mg (2.96 Å) and 2.6 Ce–Mg (3.40 Å) bonds per nm², for the two new faces together.", "The slab is bare and stoichiometric. A learned potential (PET-OMat) chose its cut and starting positions, from which r²SCAN relaxed it. A reconstruction may have been missed, and no other thickness was tried.", "The remaining notes are on the crystal's structure and ground state.", "r²SCAN leaves the 4f electron of trivalent Ce at the Fermi level, which can make an insulator a metal. A partly filled 4f shell has several states in r²SCAN, and a calculation can end in one that is up to 0.1 eV per atom above the lowest."], "caution": "The crystal's structure or ground state is in some doubt; see the notes after the results.", "structure": {"cell": {"a": 4.812, "c": 23.494}, "sites": [["Ce", "3a", 0, 0, 0], ["Mg", "6c", 0, 0, 0.1447], ["Ni", "3b", 0, 0, 0.5], ["Ni", "6c", 0, 0, 0.3341], ["Ni", "18h", 0.1651, 0.8349, 0.2486]], "relaxed_in": "r²SCAN", "starting_structure": "a calculated one from the Materials Project", "slab": {"atoms": 72, "thickness_A": 12.3, "surface_cell": {"a": 4.81, "b": 15.91, "gamma": 90.0}}}, "values": {"surface_energy_J_per_m2": 1.92, "work_function_eV": 3.3, "tensile_surface_stress_averaged_over_directions_N_per_m": 1.3, "outer_atoms_move_out_from_slab_middle_A": {"Ce": -0.14}, "moment_within_spheres_of_topmost_atoms_μB": {"Ce": 0.91, "Ni": {"least": 0.35, "greatest": 0.75}}, "their_moment_within_spheres_in_the_crystal_μB": {"Ce": 0.4, "Ni": 0.41}}, "ground_state": {"method": "r²SCAN", "program": "dft", "energy_above_hull_meV_per_atom": 0, "magnetic_order": "ferrimagnetic"}, "notes_on_the_results": {"notes": ["Another cut of this face gives 1.92 J/m², as the mean of its two sides.", "The remaining notes are on the crystal's structure and ground state.", "DFT often gives a metal weak moments that the real one lacks, so this one's may not be real."]}, "run_times": {"this_property": ["The learned potential PET-OMat, first guess at the structure, which DFT may not use (12 atoms): 8 s on 4 vCPUs (AMD EPYC).", "The learned potential PET-OMat, screening and relaxations of candidate slabs, 4 runs (at most 96 atoms): from 71 s (1 face) to 4.0 min (12 faces) on 16 vCPUs, summing to 7.9 min.", "r²SCAN relaxation in a fixed cell, 5 runs (spin-polarised, cell with vacuum): from 55 s (24 atoms, 64 k-points, 4 steps) to 6.4 min (48 atoms, 40 k-points, 4 steps) on 16 vCPUs, summing to 18 min.", "r²SCAN single point, 10 runs (spin-polarised): from 43 s (24 atoms, 144 k-points, cell with vacuum) to 12 min (72 atoms, 48 k-points, cell with vacuum) on 16 vCPUs, summing to 39 min.", "Together these used 17 vCPU-hours.", "These runs were for 5 cuts of its faces together."]}}